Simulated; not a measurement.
{"material": "amorphous SiO₂/largely crystalline HfO₂ with an oxide layer of Sr", "family": "dipole layers between amorphous silica and largely crystalline hafnia", "design": {"dopant": "Sr", "codopant": null, "share": 50}, "added_cations_1e14_per_cm2": {"Sr": 7.26}, "method": "Learned potentials made this structure. NEP89 quenched the two films, and PET-MAD relaxed them, and then, with every mass set to 25 u, melted the middle of the stack at 5000 K, held it at 3200 K for 4.5 ps, cooled it to 1400 K in 9 ps and then to 100 K, and relaxed it. r²SCAN at 500 eV (PAW, Γ point, dipole correction) then relaxed it for up to 12 steps, towards 0.12 eV/Å. Atoms tagged 0 stayed where the potentials put them, and those tagged 2 moved as one body. The undoped stacks' and crystalline oxides' values were calculated beforehand in the DFT code, with the same PAW files. A threshold shift is the vacuum step of a blank, which is the same stack with a layer of HfO₂, less this stack's.", "check_against_measurements": "This method missed its check: for six elements, differences between mean shifts were 0.32 V off, where 0.25 was allowed and predicting no change gives 0.44. That supports a large change's direction, and not its size. The other quantities are unchecked. Measured with Sr alone, in other stacks: the most negative of five caps of unknown dose (Kirsch et al., Applied Physics Letters, 2008), whose shifts were 0.25 to 0.6 V in size (Sivasubramani et al., VLSI Symposium 2007).", "limits": "There is no silicon channel, gate metal or fixed charge, and the layer was put at the interface by hand. The potentials have no explicit long-range electrostatics. PET-MAD's energies favour large dipoles more than r²SCAN's do, so it probably exaggerates differences between layers. The slab's free faces can set its gap. The melt's height is fixed by an assumed volume for each oxide, which the added thickness mostly repeats.", "note": "This is one small glass. Its step scatters from glass to glass by 0.6 to 1.2 V, depending on the layer, so only the mean of many is a prediction. A state's shares are as the DFT code divides it among the atoms, and another division would give other shares.", "zero_of_the_shifts": "The blank only adds HfO₂ to HfO₂, which should shift nothing, yet its vacuum step lies 0.26 ± 0.05 V from that of the stack with no layer, for an unknown cause. So the zero of these shifts is unsure by about that much, and those from the blank were mostly more negative than the measured ones.", "threshold_shift_of_all_cells_V": {"mean": -1.185, "standard_error": 0.085, "cells": 127, "mean_from_the_stack_with_no_layer": -0.909}, "r2SCAN": {"vacuum_step_hafnia_less_silica_eV": -1.57, "slab_gap_eV": 3.788, "highest_filled_state_shares": {"O": 0.95, "Si": 0.04, "Hf": 0.0, "Sr": 0.01}, "lowest_empty_state_shares": {"O": 0.43, "Si": 0.0, "Hf": 0.57, "Sr": 0.0}, "threshold_shift_V": 0.468, "largest_force_left_eV_per_angstrom": 0.106, "dopants": {"Sr": {"effective_coordination_number": 4.96, "oxygen_bond_angstrom": 2.504, "share_of_its_oxygens_on_Si": 0.43, "share_of_its_oxygens_on_Hf": 0.73}}, "Si_O_Si_bridges": 43, "oxygens_on_one_Si": 10, "O_O_bonds": 0}, "structure_from_the_learned_potentials": {"cell_angstrom": [10.5, 10.5, 29.0], "elements": "O Si O Si O O Si Si O Si O Si O O O O Si O O O O Si Si O O O Si O O O O O Si O O O O Si O O O O Si O O Si Si Si O O O Si O O Si O O O O O O Si Si O O O O O Si Si Si Si O O O O O Hf O Hf O Hf O O O O Hf O O O Hf O O O Hf Hf O O O O O Hf O O O Hf O O O O O Hf Hf Hf Hf Hf Hf O O Hf O O O O Hf Hf O Hf O O Hf O Hf O O O O Hf Hf Hf O O O O O O O O O Sr Sr Sr Sr O O Sr Sr Sr O Sr", "tags": "1100011110000011101010000110011010101000100101000000110010011111111111001212111211112212122112111112212212221221121221222122121222221111221212111111111111111111", "positions_angstrom": [[3.09, 3.61, 12.526], [7.843, 2.661, 10.898], [5.775, 4.204, 5.459], [0.482, 7.724, 6.102], [7.397, 4.171, 7.469], [2.7, 3.72, 9.902], [5.493, 9.38, 10.85], [6.555, 9.974, 13.748], [6.018, 5.767, 12.995], [7.151, 4.893, 6.022], [1.87, 5.605, 8.338], [2.647, 4.184, 8.348], [4.549, 8.046, 6.36], [10.038, 4.964, 7.334], [6.961, 2.529, 9.559], [9.193, 3.503, 10.583], [6.366, 6.781, 9.708], [0.224, 9.252, 5.558], [7.753, 7.586, 9.457], [6.677, 8.81, 7.473], [7.04, 3.527, 12.034], [1.114, 0.074, 6.011], [10.056, 5.0, 5.703], [2.691, 8.866, 8.264], [0.391, 0.531, 7.379], [7.522, 3.342, 15.32], [2.025, 3.467, 11.356], [0.072, 7.45, 7.678], [1.223, 1.496, 5.23], [10.122, 5.879, 9.822], [10.294, 10.48, 11.986], [8.544, 4.627, 5.198], [2.72, 9.048, 9.886], [0.797, 4.043, 5.222], [2.568, 7.765, 10.782], [3.434, 2.932, 5.514], [6.728, 9.935, 9.924], [5.918, 7.465, 6.991], [4.088, 4.281, 7.613], [10.306, 6.548, 5.22], [6.697, 5.412, 10.445], [8.363, 1.619, 7.564], [0.286, 5.98, 8.358], [1.302, 1.999, 11.43], [2.669, 10.062, 6.064], [7.103, 5.189, 12.022], [9.507, 0.617, 8.186], [7.537, 9.067, 8.819], [5.611, 6.534, 8.284], [2.092, 7.518, 6.05], [8.942, 9.605, 8.291], [4.738, 3.371, 6.416], [8.033, 1.246, 11.619], [9.96, 1.156, 9.65], [7.131, 2.637, 7.954], [1.788, 3.089, 7.476], [0.812, 4.561, 11.712], [5.706, 2.26, 7.187], [6.842, 6.506, 6.054], [9.924, 2.371, 16.464], [1.589, 10.198, 10.105], [8.957, 0.491, 12.729], [6.635, 4.505, 16.04], [8.751, 5.519, 12.148], [5.509, 7.728, 10.746], [5.621, 9.832, 12.406], [6.542, 0.948, 14.45], [4.112, 9.886, 10.243], [0.564, 0.695, 10.751], [9.843, 4.905, 11.071], [1.808, 2.898, 5.838], [3.081, 8.616, 6.698], [3.388, 5.966, 17.5], [2.029, 8.994, 23.798], [0.343, 7.616, 16.042], [5.529, 8.992, 23.794], [9.794, 7.917, 19.172], [0.106, 6.148, 19.495], [7.412, 6.312, 18.693], [3.78, 2.595, 23.36], [9.341, 1.515, 13.913], [4.131, 1.932, 19.803], [0.632, 10.475, 17.916], [0.281, 5.402, 17.72], [3.782, 4.064, 21.969], [7.282, 4.063, 21.978], [5.071, 0.272, 16.275], [2.038, 6.551, 23.742], [9.141, 0.054, 20.113], [0.279, 4.067, 21.981], [7.279, 2.59, 23.364], [6.809, 0.9, 17.25], [5.325, 10.481, 20.127], [9.029, 6.55, 23.749], [3.707, 5.784, 19.457], [7.223, 4.185, 19.357], [7.234, 9.167, 18.84], [4.772, 7.683, 19.455], [1.892, 5.445, 20.187], [2.033, 3.743, 23.79], [7.283, 1.338, 21.778], [0.428, 9.508, 19.589], [3.788, 6.592, 21.784], [0.272, 1.341, 21.783], [2.962, 6.886, 14.723], [5.532, 5.181, 22.266], [0.277, 9.313, 21.984], [7.282, 6.591, 21.787], [1.534, 10.452, 14.842], [3.778, 9.312, 21.977], [9.027, 3.742, 23.798], [0.459, 9.626, 16.093], [1.853, 6.238, 16.165], [3.781, 7.843, 23.37], [3.668, 9.362, 18.999], [0.279, 7.846, 23.377], [9.029, 5.182, 22.274], [2.015, 8.163, 19.181], [5.531, 1.298, 23.73], [7.28, 7.843, 23.374], [3.778, 1.337, 21.778], [9.039, 10.044, 15.949], [7.282, 9.31, 21.979], [5.531, 6.548, 23.743], [8.343, 1.455, 15.773], [0.278, 2.594, 23.368], [5.559, 5.237, 20.191], [5.53, 10.426, 22.261], [0.282, 6.593, 21.792], [9.027, 8.994, 23.802], [2.028, 10.43, 22.267], [5.527, 3.74, 23.79], [6.728, 7.608, 19.881], [3.987, 0.975, 18.073], [5.977, 2.501, 19.789], [9.097, 4.983, 20.148], [2.028, 1.302, 23.734], [9.028, 10.43, 22.267], [7.264, 0.763, 19.339], [2.033, 5.183, 22.268], [8.085, 9.706, 13.238], [9.026, 1.299, 23.741], [2.22, 0.096, 20.128], [3.44, 3.659, 19.159], [5.947, 9.144, 14.997], [4.142, 9.135, 17.085], [8.335, 2.498, 19.022], [7.456, 5.896, 15.912], [6.369, 4.07, 17.585], [8.381, 7.866, 17.003], [5.25, 2.94, 13.61], [9.631, 4.627, 15.589], [1.429, 2.128, 14.226], [1.591, 4.426, 15.465], [4.018, 1.592, 15.317], [3.526, 6.377, 12.417], [3.603, 3.452, 16.781], [5.054, 7.071, 15.753], [5.16, 4.577, 15.394], [0.123, 2.398, 18.788]]}, "structure_after_r2SCAN": {"cell_angstrom": [10.5, 10.5, 29.0], "elements": "O Si O Si O O Si Si O Si O Si O O O O Si O O O O Si Si O O O Si O O O O O Si O O O O Si O O O O Si O O Si Si Si O O O Si O O Si O O O O O O Si Si O O O O O Si Si Si Si O O O O O Hf O Hf O Hf O O O O Hf O O O Hf O O O Hf Hf O O O O O Hf O O O Hf O O O O O Hf Hf Hf Hf Hf Hf O O Hf O O O O Hf Hf O Hf O O Hf O Hf O O O O Hf Hf Hf O O O O O O O O O Sr Sr Sr Sr O O Sr Sr Sr O Sr", "tags": "1100011110000011101010000110011010101000100101000000110010011111111111001212111211112212122112111112212212221221121221222122121222221111221212111111111111111111", "positions_angstrom": [[3.06, 3.583, 12.515], [7.817, 2.652, 10.899], [5.775, 4.204, 5.459], [0.482, 7.724, 6.102], [7.397, 4.171, 7.469], [2.684, 3.702, 9.895], [5.47, 9.372, 10.835], [6.508, 9.902, 13.735], [6.005, 5.774, 12.995], [7.151, 4.893, 6.022], [1.87, 5.605, 8.338], [2.647, 4.184, 8.348], [4.549, 8.046, 6.36], [10.038, 4.964, 7.334], [6.94, 2.518, 9.554], [9.164, 3.489, 10.567], [6.362, 6.778, 9.707], [0.224, 9.252, 5.558], [7.749, 7.583, 9.453], [6.677, 8.81, 7.473], [7.012, 3.525, 12.028], [1.114, 0.074, 6.011], [10.056, 5.0, 5.703], [2.691, 8.866, 8.264], [0.391, 0.531, 7.379], [7.448, 3.238, 15.31], [1.998, 3.445, 11.343], [0.072, 7.45, 7.678], [1.223, 1.496, 5.23], [10.107, 5.87, 9.812], [10.255, 10.467, 11.988], [8.544, 4.627, 5.198], [2.71, 9.029, 9.884], [0.797, 4.043, 5.222], [2.571, 7.726, 10.748], [3.434, 2.932, 5.514], [6.712, 9.926, 9.918], [5.918, 7.465, 6.991], [4.088, 4.281, 7.613], [10.306, 6.548, 5.22], [6.67, 5.403, 10.435], [8.363, 1.619, 7.564], [0.286, 5.98, 8.358], [1.288, 1.968, 11.414], [2.669, 10.062, 6.064], [7.073, 5.185, 12.014], [9.507, 0.617, 8.186], [7.537, 9.067, 8.819], [5.611, 6.534, 8.284], [2.092, 7.518, 6.05], [8.942, 9.605, 8.291], [4.738, 3.371, 6.416], [8.0, 1.237, 11.62], [9.951, 1.144, 9.651], [7.131, 2.637, 7.954], [1.788, 3.089, 7.476], [0.776, 4.522, 11.693], [5.706, 2.26, 7.187], [6.842, 6.506, 6.054], [9.83, 2.275, 16.52], [1.557, 10.148, 10.128], [8.908, 0.457, 12.728], [6.565, 4.404, 16.022], [8.721, 5.509, 12.122], [5.5, 7.727, 10.732], [5.569, 9.822, 12.393], [6.489, 0.86, 14.46], [4.089, 9.887, 10.234], [0.538, 0.66, 10.754], [9.813, 4.892, 11.054], [1.808, 2.898, 5.838], [3.081, 8.616, 6.698], [3.297, 5.858, 17.472], [1.961, 8.89, 23.767], [0.292, 7.522, 16.02], [5.461, 8.888, 23.763], [9.748, 7.82, 19.14], [0.037, 6.042, 19.46], [7.36, 6.206, 18.697], [3.712, 2.49, 23.329], [9.282, 1.457, 13.934], [4.045, 1.816, 19.767], [0.59, 10.366, 17.885], [0.197, 5.302, 17.691], [3.714, 3.96, 21.938], [7.213, 3.958, 21.948], [4.995, 0.184, 16.24], [1.97, 6.447, 23.712], [9.076, -0.05, 20.081], [0.211, 3.962, 21.951], [7.211, 2.486, 23.334], [6.728, 0.797, 17.238], [5.245, 10.371, 20.093], [8.961, 6.446, 23.719], [3.628, 5.672, 19.425], [7.143, 4.076, 19.338], [7.153, 9.048, 18.828], [4.696, 7.566, 19.387], [1.819, 5.324, 20.156], [1.965, 3.638, 23.759], [7.215, 1.233, 21.748], [0.365, 9.412, 19.557], [3.72, 6.488, 21.753], [0.204, 1.236, 21.753], [2.91, 6.773, 14.7], [5.464, 5.077, 22.236], [0.209, 9.208, 21.954], [7.214, 6.486, 21.757], [1.451, 10.335, 14.788], [3.71, 9.208, 21.947], [8.959, 3.637, 23.767], [0.396, 9.525, 16.06], [1.786, 6.126, 16.117], [3.713, 7.739, 23.34], [3.606, 9.251, 18.956], [0.211, 7.741, 23.347], [8.961, 5.078, 22.243], [1.963, 8.065, 19.165], [5.462, 1.194, 23.699], [7.211, 7.738, 23.343], [3.71, 1.233, 21.748], [8.977, 9.941, 15.93], [7.213, 9.205, 21.949], [5.463, 6.444, 23.713], [8.278, 1.355, 15.796], [0.21, 2.49, 23.337], [5.481, 5.141, 20.165], [5.462, 10.322, 22.23], [0.213, 6.489, 21.762], [8.959, 8.889, 23.771], [1.96, 10.325, 22.236], [5.459, 3.636, 23.76], [6.646, 7.494, 19.862], [3.921, 0.876, 18.027], [5.889, 2.392, 19.777], [9.042, 4.869, 20.122], [1.96, 1.198, 23.704], [8.96, 10.325, 22.237], [7.188, 0.657, 19.323], [1.964, 5.078, 22.237], [8.033, 9.658, 13.2], [8.957, 1.195, 23.71], [2.166, 0.004, 20.101], [3.378, 3.548, 19.122], [5.893, 9.045, 14.96], [4.082, 9.032, 17.044], [8.251, 2.393, 19.014], [7.39, 5.792, 15.906], [6.29, 3.976, 17.57], [8.336, 7.75, 16.996], [5.207, 2.848, 13.576], [9.564, 4.501, 15.573], [1.424, 2.004, 14.157], [1.52, 4.314, 15.42], [3.947, 1.498, 15.271], [3.505, 6.34, 12.392], [3.524, 3.345, 16.741], [4.998, 6.971, 15.734], [5.097, 4.474, 15.361], [0.053, 2.317, 18.838]]}, "run_times": ["melt and quench of 2 cells with the learned potential PET-MAD, 64 runs (160 atoms): 2,060 to 5,392 s each on 4 vCPUs (AMD EPYC, Intel Xeon).", "r²SCAN relaxation, 127 runs (160 atoms): 83 to 706 s each on 16 vCPUs (AMD EPYC, Intel Xeon).", "HSE06 single point, 4 runs (160 atoms): 406 to 810 s each on 16 vCPUs (AMD EPYC, Intel Xeon)."]}